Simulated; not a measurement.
{"formula": "YAl2N3", "space_group": "Cmc2_1", "property": "piezoelectric response", "method": {"name": "r²SCAN, from the Berry phases and stresses of strained cells, the Born charges and the vibrations at Γ, at 0 K", "program": "dft", "known_error": "In our tests of r²SCAN on three crystals like wurtzite, d₃₃ was 2 to 20% from the measured one, and a soft crystal's coefficients, or those whose electrons' and atoms' parts largely cancel, can be much further off."}, "notes": ["The coefficients are the independent ones of one domain, in Voigt's notation, with x along a and y in the plane of a and b. e is for a held strain, and d for a free crystal.", "The remaining notes are on the crystal's structure and ground state.", "The gap in r²SCAN is typically 20 to 30% too narrow, by our tests."], "values": {"largest_longitudinal_e_C_per_m2": 1.65, "largest_longitudinal_d_pC_per_N": 8.8, "largest_shear_d_pC_per_N": 11.7, "size_of_hydrostatic_d_pC_per_N": 0.1, "largest_longitudinal_g_mV_m_per_N": 53.0, "largest_thickness_coupling_k2_percent": 6.0, "largest_shear_thickness_coupling_k2_percent": 9.2, "largest_clamped_film_e31f_C_per_m2": 1.56, "largest_harvesting_figure_GPa": 15.7, "e_C_per_m2": {"e15": 0.53, "e24": 0.37, "e31": 0.97, "e32": 0.72, "e33": -1.65}, "d_pC_per_N": {"d15": 6.1, "d24": 3.6, "d31": 4.7, "d32": 4.0, "d33": -8.8}, "elastic_constants_GPa": {"C11": 285, "C12": 142, "C13": 106, "C22": 273, "C23": 118, "C33": 297, "C44": 104, "C55": 86.1, "C66": 65.4}}, "structure": {"cell": {"a": 10.126, "b": 5.737, "c": 5.126}, "sites": [["Y", "4a", 0, 0.1934, 0], ["Al", "8b", 0.1756, 0.3348, 0.4737], ["N", "4a", 0, 0.2114, 0.5281], ["N", "8b", 0.1942, 0.3622, 0.1092]], "relaxed_in": "r²SCAN", "starting_structure": "a calculated one from the Materials Project"}, "ground_state": {"method": "r²SCAN", "program": "dft", "energy_above_hull_meV_per_atom": 99, "magnetic_order": "none"}, "notes_on_the_results": {"notes": ["The longitudinal e is largest in size along c, at −1.65 C/m². Of that, +0.42 comes from the electrons with the atoms held, and −2.07 from the atoms' shifts.", "A plate's most nearly longitudinal thickness vibration has a coupling k² of up to 6.0%, with the plate's normal along c. Along it, the static permittivity with the cell held is 16.4, and the stiffness against stretching is 297 GPa. A shear thickness vibration's k² is up to 9.2%, with the normal along (x, y, z) = (0.57, 0.00, 0.82). Its motion is along (x, y, z) = (0.85, 0.00, −0.53), with an e of 1.10 C/m² in size and a stiffness at zero field of 91.6 GPa. The static permittivity along that normal is 14.6.", "In a film that its substrate holds in the plane, the transverse coefficient e₃₁,f, which is the charge on its faces for a stretch in the plane, is up to 1.56 C/m² in size, with the film's normal along c. With that normal, e₃₁,f is +1.56 C/m² for a stretch along (x, y, z) = (1.00, 0.00, 0.00), against +1.38 for one across that. Of the +1.56, −0.41 comes from the electrons with the atoms held, and +1.97 from the atoms' shifts. The harvesting figure e₃₁,f²/ε is up to 15.7 GPa, with the normal along c, where the film's relative permittivity is 17.4.", "In size, the largest longitudinal d is 8.8 pC/N, along c. The largest voltage coefficient g of a plate with electrodes on its faces, which is d over the free crystal's permittivity, both along its normal, is 53.0 mV m/N, along c. The largest shear coefficient of any cut is 11.7 pC/N in size, with the field along (x, y, z) = (0.53, 0.00, 0.85), and the shear in a plane that contains the field. The hydrostatic coefficient, which is the polarisation that an equal pressure on all sides gives, is 0.1 pC/N in size. For a field along the polar axis, in whichever sense gives the larger result, the least of the three principal strain coefficients is −4.7 pC/N."]}, "run_times": {"this_property": ["r²SCAN DFPT Γ-point phonons, permittivity and Born charges with their ground state (12 atoms, 96 k-points, further k-points of its own for the field's response): 20 s on 16 vCPUs (AMD EPYC).", "r²SCAN single point with Berry-phase polarisation, 7 runs (12 atoms, 5×5×5 k-mesh): 18 to 23 s each on 4 vCPUs (AMD EPYC), summing to 2.5 min.", "Together these used 15 vCPU-minutes."]}}